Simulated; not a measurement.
{"film": "amorphous In–Si oxide (In:Si = 14:1)", "defect": "an oxygen vacancy", "series": "Oxygen vacancies in amorphous In–Si oxide (In:Si = 14:1), from site to site", "method": "Plane-wave PAW DFT in our DFT code, at the one k-point (¼, ¼, ¼) and at the film's own fixed lattice. r²SCAN found the structures, with the middle of a smooth cutoff at 330 eV in the searches and then at 540 eV. HSE06, DD-PBE0 and HISS are single points at those structures, at 510 eV. DD-PBE0 has 1/ε∞ = 0.252 of exact exchange, by the film's calculated ε∞, and HISS is a double range-separated hybrid. An even number of electrons was relaxed without spin, and then tested for a lower magnetic state in r²SCAN, but in the hybrids only at saddles with a narrow gap. \"HSE06, relaxed\" is no single point, but has each structure converged again in HSE06. At each charge DFT relaxed starting structures about the site, and for a full shell that stayed there a learned potential proposed more. The lowest form at the site was taken, which needn't be the lowest in the cell. Where hops were searched, it then settled, step by step, into any lower minimum that it reaches with its electrons kept, either over less than 0.2 eV or, if that minimum is no hop away, by a way no higher than its lowest hop. Values are for the settled form unless they say otherwise. A vacancy lies at that O site of the perfect film which is left over when all O are matched to those by the least movement, so it can move while trapped electrons stay on some of the same metals. An ionised one often settles at another site, and its main level then includes that move. Annealing, which wasn't done, would let an ionised one find lower sites and the glass close up further about it, and so raise its levels. Where no other start held two electrons, some moved metals or an O by 1 to 3 Å to make room for them, and how fast such a form arises is unknown. A formation energy has the Fermi level at the conduction edge, counts O from ½O₂ and H from ½H₂ at rest, and has Kumagai and Oba's correction for a charge's images. A level (q/q′) is the Fermi level at which those charges tie. Levels are counted from the same method's conduction edge in the perfect cell, with its atoms at rest, so a negative one is in the gap and a positive one in the band. That edge is at Γ, from a 2×2×2 mesh. Electrons that spread over more than a quarter of the atoms are the band's, and give no value. Atoms' shares and charges, lengths and harmonic wavenumbers are r²SCAN's. A free energy adds the ideal gas and three modes for each atom that comes or goes, and no other change in the film's vibrations or edges. To see whether the glass itself had relaxed, each full shell's form was undone, with any missing O put back in the best of up to 25 holes. A form one hop away wasn't, and may include such a gain. It's the end of one of the lowest few hops, and others may end lower. A metal counts as bonded to O and to H within 2.65 and 2.45 Å for In and 2.15 and 1.95 Å for Si. A bond to O is broken or made if it passes that by 0.15 Å on both sides. Coordinates are in Å from the O, the vacant site, the H or the middle of two H.", "film's_making": "The film is modelled by 6 cubic and periodic cells of 152 atoms, with no surface and no hydrogen of their own. They're fully oxidised (In at +3, Si at +4), so no cation dopes them, and they have no carriers. A learned potential cooled each from a melt, at 30 K/ps from 1,900 to 700 K, at no pressure. Its cations began mixed at random, and cells so small can't show whether they would separate. 1 more of this film's cells was dropped for beginning to crystallise. r²SCAN relaxed the cells to zero pressure, though a cube keeps a shear stress, mostly of 1 to 2 GPa, and aged them: it put a vacancy (neutral, and +2) or a proton at each O, or a hydride beside each metal atom, relaxed, undid that and relaxed again, and kept forms that were over 0.04 eV lower with no O–O or metal–metal bond. A wider search can still find lower ones. A sputtered or ALD film isn't made so, and its structure may differ.", "known_errors": "A random sample of defects was repeated, across some tens of amorphous oxides of In or Sn with various other cations. At the same structures, 34 r²SCAN levels differed in VASP by 0.03 eV, and 70 formation energies by 0.05 (root mean squares; 2 and 4% of the gap). From each method's conduction edge, 136 levels lay on average 0.53 eV higher in r²SCAN than in the RPA with G₀W₀'s edge, and 0.38 higher in HSE06 (20 and 14% of G₀W₀'s gap). DD-PBE0's and HISS's differed from the RPA's by 2 and 4% of it (root mean squares), though their gaps are 19 and 23% wider. None of those was a one-electron level, or that of a hydroxyl's own search. The following tests are of the same methods in amorphous In–Ga–Zn oxides, and not in this film. At 34 sites r²SCAN's search was repeated with twice the effort and another seed. Of their 60 forms, 49 kept their energy within 0.05 eV. Seven came out lower, by up to 0.4 eV (about 30% of r²SCAN's gap), and four higher, by up to 0.75. Forms in five compositions were relaxed again in cells eight times as large, in r²SCAN at the lower cutoff and with no new search. Some bare vacancies then gave their electrons to the band, and fell by 0.4 to 1.5 eV (30% of r²SCAN's gap or more), so the small cell can hold forms that a film wouldn't. They were all three neutral ones whose filled level lay within 0.3 eV of the conduction edge, three of 13 from there to 0.7, and seven of nine at +1 within 0.6, but none of 13 deeper forms. With electrons kept at the defect, 39 levels moved by 0.05 eV (root mean square; 4% of that gap), and 81 formation energies by 0.06, but 20 others, in which more than five atoms move over 0.5 Å, by 0.18 (15%). Where the ionised vacancy barely stays at its site, how far it settles depends on the search. ", "lab_check": "Nothing that this method gives for defects in this film has been checked against measurements. Against six measured amorphous oxides with Sn or Mg, HSE06's gaps were on average 31% too narrow, and HISS's and DD-PBE0's 12 and 15% off (root mean squares). What follows is of the same method in oxides of In, Ga and Zn alone. We found no measured thermodynamic level or formation energy of this defect in an amorphous film, so those and their trends with composition are unchecked. In crystalline ZnO, each method makes the vacancy deep, with no stable +1 charge, as is observed. Its filled level's depth there was 32% (1.0 eV) less than its absorption peak's energy in HSE06, which misses our bar of 0.8 eV, and 9 to 11% less in DD-PBE0 and HISS. With no bar set, 53 neutral vacancies' filled levels in amorphous InGaZnO₄ were compared with the mean optical depths of states in two sorts of transistor, which were put down to vacancies only by comparison with DFT. On average HSE06's were 17 and 31% too shallow, DD-PBE0's 36 and 13% too deep, and HISS's within 15%. HSE06's gap of amorphous InGaZnO₄ is 21% under measured ones, and DD-PBE0's and HISS's are 8 to 9% over.", "cell": {"atoms": "In56 Si4 O92", "side_Å": 12.58, "film's_density_g/cm³": 6.66}, "site": "cell 4, site 142 (In4), an O that was chosen at random, apart from its cell's others", "that_O_in_the_perfect_film": {"its_metals_(and_how_many_O_each_has)": "In at 2.19 Å (6 O), In at 2.20 Å (6 O), In at 2.27 Å (6 O), In at 2.37 Å (6 O)", "Bader_charge_e": -1.28, "electron's_potential_energy_over_the_mean_at_O_eV": 0.26, "atoms_within_3.5_Å_xyz": "O 0.00 0.00 0.00; In 0.55 2.12 0.13; In -1.97 -0.77 -0.62; In 0.15 -1.81 1.36; In 2.07 -0.44 -1.08; O 1.08 -0.24 2.48; O 1.52 -2.35 -0.39; O -1.03 -0.98 -2.55; O -0.34 2.23 -1.86; O 2.61 1.51 -0.28; O -1.17 -2.85 0.01; O -2.96 -0.31 1.30; O -1.50 2.99 0.40; O 1.61 0.60 -2.90; Si 0.61 1.20 3.09; O -1.02 1.21 3.03; In -0.38 0.77 -3.37; O 1.13 2.47 2.20"}, "cell's_gap_eV": {"r²SCAN": 1.28, "HSE06": 2.23, "DD-PBE0": 2.94, "HISS": 3.17, "HSE06, relaxed": 2.29}, "calculated_static_permittivity_in_the_correction": 15.2, "charges": [{"charge": "+2", "starting_structures": "28, of which 3 went to another place or bonding", "film's_change": {"furthest_move": "O by 0.89 Å", "move_over_0.5_Å": "1 O", "bonds_broken": "4 In–O", "bonds_made": "2 In–O"}, "atoms_within_3.5_Å_xyz": "O 1.08 -0.27 2.15; In -2.33 -0.95 -0.55; In 0.14 -2.10 1.53; In 0.78 2.48 0.15; O 1.49 -2.17 -0.29; In 2.41 -0.41 -1.07; O -1.12 -0.89 -2.28; O -0.21 2.19 -1.76; O -1.17 -2.76 0.01; O -1.05 1.08 2.61; O 2.65 1.65 -0.38; Si 0.55 1.08 2.95; O 1.64 0.37 -2.86; In -0.35 0.71 -3.28; O -1.39 3.09 0.40; O -3.17 -0.56 1.32", "formation_energy_eV": {"r²SCAN": 2.56, "HSE06": 2.54, "DD-PBE0": 3.19, "HISS": 3.59, "HSE06, relaxed": 2.59}, "of_which_the_images'_correction_in_r²SCAN_eV": 0.29, "a_lower_form_one_hop_away": {"hop": "the vacancy moves", "barrier_in_r²SCAN_eV": 0.51, "formation_energy_eV": {"r²SCAN": 2.28, "HSE06": 2.19, "DD-PBE0": 2.83, "HISS": 3.14, "HSE06, relaxed": 2.25}}, "to_add_for_a_free_energy_eV": {"for its O, against 0.2 bar of O₂": {"100 °C": -0.37, "250 °C": -0.52}}}, {"charge": "+1", "starting_structures": "1, of which 1 gave electrons to the conduction band", "no_form": "r²SCAN found none here, and the hybrids weren't tried."}, {"charge": "0", "starting_structures": "53, of which 46 gave electrons to the conduction band and 7 went to another place or bonding", "no_form": "r²SCAN found none here, and the hybrids weren't tried."}], "level_(+2/0)_from_the_conduction_edge_eV": "None was found: in r²SCAN no starting structure held further electrons at the defect while that stayed at its site, so there it's a shallow donor.", "note_on_the_runs": "A run of rough relaxations has up to four, with the time of all and the steps of the longest.", "run_times": ["rough r²SCAN relaxations of a search, in our DFT code, 33 runs (151 to 152 atoms): 68 to 2,568 s each on 4 vCPUs (AMD EPYC, Intel Xeon).", "relaxations with a learned potential, and not DFT (151 atoms): 8 s on one shared H100.", "r²SCAN relaxation and single point, in our DFT code, 2 runs (151 to 152 atoms): 235 to 409 s each on 8 vCPUs (AMD EPYC, Intel Xeon).", "single points in HSE06, DD-PBE0, HISS, with the search for lower states, in our DFT code, 2 runs (151 to 152 atoms): 36 s each on one H100.", "HSE06 relaxation and single point, in our DFT code, 2 runs (151 to 152 atoms): 23 to 24 s each on one H100.", "the molecule O₂ in each method, in our DFT code (2 atoms): 72 s on one H200.", "r²SCAN force constants by finite differences, in our DFT code (152 atoms): 334 s on 8 vCPUs (Intel Xeon).", "single points in r²SCAN, HSE06, DD-PBE0, HISS, with the search for lower states, in our DFT code (152 atoms): 101 s on one H100.", "single points in HSE06, with the search for lower states, in our DFT code (152 atoms): 33 s on one H100."]}